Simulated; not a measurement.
{"formula": "YB2C2", "space_group": "P4/mbm", "property": "electron–phonon coupling and superconductivity", "method": {"name": "Harmonic phonons and their coupling to the electrons by linear response in r²SCAN, without spin–orbit coupling, and then the isotropic Eliashberg equations, with an assumed μ* of 0.13, the conventional value (arXiv:cond-mat/9604124), which we take at the phonons' root mean square energy", "program": "dft", "known_error": "In our tests on 39 superconductors it gave 0.3 to 5.5 times the measured transition temperature, and typically 1.3 times, on 20 its λ was typically 1.5 times the value inferred from experiment, and a few metals that hardly superconduct, or don't, got transitions of up to 12 K."}, "notes": ["The mesh of phonons stands for a supercell 13 Å wide. The electrons' smearing of 0.4 eV, with which the phonons were calculated, can hide a weak charge-density wave. For the sums over the Fermi surface, the phonons and their coupling were interpolated onto a much denser mesh.", "Our own script gets the gap at 0 K, which is Δ and not 2Δ, from the isotropic transition by Mitrović's fit, the coherence length from that gap, and the penetration depth from λ and the plasma energy, as means over directions for a crystal without defects."], "caution": "Some of these results are doubtful; see the notes after them.", "structure": {"cell": {"a": 5.336, "c": 3.578}, "sites": [["Y", "2a", 0, 0, 0], ["B", "4h", 0.1366, 0.6366, 0.5], ["C", "4h", 0.338, 0.838, 0.5]], "relaxed_in": "r²SCAN", "starting_structure": "a calculated one from the Materials Project"}, "values": {"electron_phonon_coupling_lambda": 0.5, "lambda_by_the_element_that_moves": {"Y": 0.13, "B": 0.19, "C": 0.18}, "three_lowest_branches_share_of_lambda_percent": 11, "most_strongly_coupled_share_of_the_zone_that_gives_half_of_lambda_percent": 41, "superconducting_temperature_K": 2.7, "superconducting_temperature_at_other_mu_star_K": {"0.10": 4.7, "0.16": 1.4}, "superconducting_temperature_anisotropic_K": 2.8, "superconducting_temperature_by_mcmillans_formula_K": 3.2, "superconducting_temperature_by_allen_and_dynes_formula_K": 3.3, "superconducting_gap_meV": 0.41, "gap_spread_percent": 31, "london_penetration_depth_nm": 46, "coherence_length_nm": 260, "sommerfeld_coefficient_with_phonon_enhancement_mJ_per_K2_per_mol_of_formula_units": 3.2, "states_of_both_spins_at_fermi_level_per_eV_per_atom": 0.18, "plasma_energy_eV": 5.2, "root_mean_square_fermi_speed_1e6_m_per_s": 0.77, "coupling_weighted_logarithmic_mean_phonon_energy_meV": 39, "coupling_weighted_root_mean_square_phonon_energy_meV": 54, "lambda_times_mean_square_phonon_energy_meV2": 1500, "phonon_energy_below_which_half_of_lambda_lies_meV": 35, "highest_phonon_energy_meV": 170}, "measured": ["The measured electron–phonon coupling is about 0.4, by McMillan's formula from the critical temperature, on a textured polycrystal (Michor et al., Journal of Physics: Conference Series, 2009).", "The measured superconducting critical temperature is 1 K, by heat capacity, on a textured polycrystal (Michor et al., Journal of Physics: Conference Series, 2009).", "The measured Sommerfeld coefficient is 3.15 mJ/K² per mole of formula units, below 1.6 K, by heat capacity, on a textured polycrystal (Michor et al., Journal of Physics: Conference Series, 2009).", "The coupling isn't measured directly. It is fitted to a tunnelling spectrum, or worked out from the critical temperature with an assumed Coulomb repulsion.", "A measured coefficient includes the enhancement of the electrons' mass by phonons and by spin fluctuations.", "Measured: Sommerfeld coefficient 0.63 mJ/(K² mol of atoms) (below 1.6 K, by heat capacity, on a textured polycrystal)."], "ground_state": {"method": "r²SCAN", "program": "dft", "energy_above_hull_meV_per_atom": 0, "magnetic_order": "none"}, "notes_on_the_results": {"notes": ["The anisotropic transition temperature is from equations that let the gap vary over the Fermi surface, and follow the density of states away from the Fermi level. At a quarter of that temperature, the middle 90% of the states at the Fermi level have gaps of 0.36 to 0.49 meV, a spread of 31% of their mean.", "With an eighth of the points on the mesh for the Fermi surface, λ comes out 3% lower, and the transition 0.4 K lower. The full mesh's density of states is within 3% of the converged one. The phonons' own mesh wasn't refined."]}, "run_times": {"this_property": ["r²SCAN single point, 2 runs (10 atoms): 7 s (90 k-points) and 17 s (882 k-points) on 4 vCPUs (AMD EPYC).", "r²SCAN relaxation (10 atoms, 350 k-points, 4 steps): 12 s on 4 vCPUs (AMD EPYC).", "r²SCAN DFPT electron–phonon coupling with its ground state, Boltzmann resistivity and Eliashberg equations (10 atoms, 432 k-points, 16-point q-mesh, 5,488-point fine k- and q-mesh): 11 min on 60 vCPUs (AMD EPYC).", "Together these used 11 vCPU-hours."]}}